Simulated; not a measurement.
{"formula": "DyNi4P2", "space_group": "P4_2/mnm", "property": "orbital make-up of the electronic states", "method": {"name": "r²SCAN, with Löwdin's projections of the states", "program": "our DFT code", "known_error": "In our tests on 61 crystals, our DFT code and VASP agreed within 0.05 eV on a centre and 1 point on a share nine times in ten, but another choice of orbitals often changes a share by 10 to 60% of itself, and typically moves a centre by 0.1 eV, or by 0.3 for an early metal's d and 0.7 for a metal's p."}, "notes": ["Our DFT code projects the states on free atoms' orbitals, made orthogonal by Löwdin's method, and our own script averages over energy, so counts and shares are approximate.", "A shell's centre is the mean energy of the middle 80% of its filled states, over all its element's atoms, and its marks are the means around their 10% and 90% points. Its count includes its share of the bonds, so a formally empty shell has one too.", "Energies are from the Fermi level, and states are counted down to −12 eV, or −17 for Dy 5d and P 3p. A shell may have gaps between its marks, so its centre is a mean and needn't be a level. Weight in a distant band can pull a mark far out, and the centre too.", "Densities of states are of both spins, and are converged to about 5%, except beside narrow peaks and in dips. Those at the Fermi level are averaged over about 0.1 eV, so beside a steep edge they take in its tail.", "The rest of the states lies in shells that aren't named, such as most elements' outer s, or in no orbital, as between the atoms. Most metals' empty p shells aren't projected on, so their neighbours' counts and shares take in part of that weight.", "The d shell of Dy is wide enough to take in part of the neighbours' states, so its weight in the filled states and at the Fermi level can be too high.", "The remaining notes are on the crystal's structure and ground state.", "Dy is calculated as trivalent, with its 4f electrons held in the core, so their moment and levels are left out. Its PAW file is pslibrary's, regenerated with an added f projector that was set by agreement with VASP."], "values": {"filled_shells": {"Dy 5d": {"electrons_per_atom": 2.5, "centre_eV": null, "lower_mark_eV": null, "upper_mark_eV": -0.7}, "Ni 3d": {"electrons_per_atom": 8.8, "centre_eV": -2.17, "lower_mark_eV": -4.2, "upper_mark_eV": -0.8}, "P 3p": {"electrons_per_atom": 3.8, "centre_eV": -5.02, "lower_mark_eV": -7.0, "upper_mark_eV": -1.6}}, "states_at_the_fermi_level_per_eV_per_atom": 0.71, "mean_states_per_eV_per_atom_in_ranges_from_the_fermi_level": {"−1.5 to 0 eV": 1.18, "−0.3 to 0 eV": 0.7, "0 to 0.3 eV": 0.7, "0 to 1.5 eV": 0.4}, "shares_at_the_fermi_level_percent": {"Ni 3d": 69, "P 3p": 16, "Dy 5d": 10, "the rest": 5}, "states_at_the_fermi_level_per_eV_per_atom_of_its_element": {"Dy 5d": 0.52, "Ni 3d": 0.86, "P 3p": 0.39}}, "structure": {"cell": {"a": 7.055, "c": 3.567}, "sites": [["Dy", "2a", 0, 0, 0], ["Ni", "8i", 0.1634, 0.5842, 0], ["P", "4f", 0.2793, 0.2793, 0]], "relaxed_in": "r²SCAN", "starting_structure": "a calculated one from the Materials Project"}, "ground_state": {"method": "r²SCAN", "program": "our DFT code", "energy_above_hull_meV_per_atom": 7, "magnetic_order_without_4f_moments": "none"}, "notes_on_the_results": {"notes": ["Part of Dy 5d lies far down, among the s bands, which pull its lower mark down to −10.2 eV, and can pull its centre too, which comes out at −3.72 eV, so neither is given as a value.", "Within 1.5 eV of the Fermi level the density of states, per eV and atom and averaged over about 0.1 eV, is highest (1.93) at −1.15 eV. Within 1.5 eV of the Fermi level it is lowest (0.18) at +0.75 eV."]}, "run_times": {"this_property": ["Our DFT code, r²SCAN single point with density of states (14 atoms, 250 k-points, 1,800-point k-mesh for the density of states): 25 s on 16 vCPUs (AMD EPYC)."]}}